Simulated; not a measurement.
{"formula": "La2Ni2Si", "space_group": "Immm", "property": "plasma frequency and Fermi velocity", "method": {"name": "r²SCAN", "program": "The DFT code and BoltzTraP2 26.3.1", "known_error": "In our tests on 28 metals, its plasma frequencies missed the measured ones by 13% in the median and were mostly too high, most of all in the magnets Fe and FeSn, at 1.7 and 2.6 times the measured."}, "notes": ["BoltzTraP2 interpolated the bands from 6336 irreducible k-points. The sums over the Fermi surface are at 300 K, without spin–orbit coupling. The plasma frequency is Drude's, unscreened. All electrons are taken to have one mean free path λ, which isn't calculated. Correlations that make electrons heavier are left out."], "values": {"plasma_frequency_eV": 2.9, "rms_fermi_velocity_1e5_m_per_s": 3.2, "resistivity_times_mean_free_path_1e-16_ohm_m2": 19.7, "lowest_plasma_frequency_eV": 2.41, "highest_plasma_frequency_eV": 3.55, "resistivity_times_mean_free_path_along_best_axis_1e-16_ohm_m2": 13.6, "resistivity_times_mean_free_path_along_worst_axis_1e-16_ohm_m2": 28.0}, "structure": {"cell": {"a": 4.122, "b": 5.342, "c": 9.081}, "sites": [["La", "4i", 0, 0, 0.312], ["Ni", "4g", 0, 0.2378, 0], ["Si", "2b", 0, 0.5, 0.5]], "relaxed_in": "r²SCAN", "starting_structure": "a calculated one from the Alexandria database"}, "ground_state": {"method": "r²SCAN", "program": "dft", "energy_above_hull_meV_per_atom": 48, "magnetic_order": "none"}, "notes_on_the_results": {"notes": ["The plasma frequency is 3.55 eV along a, 2.62 along b and 2.41 along c, with a root mean square of 2.90. On their own k-mesh, these sums have 0.63 states per eV and atom at the Fermi level.", "The resistivity times λ is 13.6 × 10⁻¹⁶ Ω m² along a, 23.3 along b and 28.0 along c, with a harmonic mean of 19.7."]}, "run_times": {"this_property": ["r²SCAN single point with band energies, 6 runs (5 atoms, 480 k-points): from 22 s (bands at 134 k-points) to 27 s (bands at 320 k-points) on 4 vCPUs (AMD EPYC), summing to 2.5 min.", "r²SCAN single point with band energies, 6 runs (5 atoms, 480 k-points): from 11 s (bands at 903 k-points) to 23 s (bands at 2,112 k-points) on 16 vCPUs (AMD EPYC), summing to 1.7 min.", "BoltzTraP2, band interpolation and Boltzmann transport, 4 runs (5 atoms, 5 bands): from 4 s (134 irreducible k-points) to 30 s (2,325 irreducible k-points) on 4 vCPUs (AMD EPYC), summing to 46 s.", "BoltzTraP2, band interpolation and Boltzmann transport (5 atoms, 5 bands, 6,336 irreducible k-points): 4.0 min on 32 vCPUs (AMD EPYC).", "Together these used 2.8 vCPU-hours."]}}